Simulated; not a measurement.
{"formula": "Sc12Co6Ga", "space_group": "Im-3", "property": "magnetic ground state among collinear orders", "method": {"name": "r²SCAN", "program": "dft", "known_error": "On metals of V to Ni other than oxides and halides in our tests, it told rightly whether a magnet has a net moment or is an antiferromagnet in 82 of 96, made strong magnets' net moments 14% too large on average, and gave moments to 13 of 22 that have no magnetic order. Its competing phases and elements may have used any of our builds. Put on one zero, their energies agreed within 0.13 meV per atom in nine of ten, but about one magnetic run in fifty ended in another state."}, "notes": ["The moments are spins alone, and a site's is that within a sphere whose radius is about 0.4 of its atom's shortest bond.", "Moments that are too large can reverse the polarisation's sign, as they do in iron.", "r²SCAN puts the magnetic metals Cr, Fe and Co too low in energy beside many of their compounds, so one that has been made can seem unstable, most of all where that element is among its competing phases.", "In our tests r²SCAN made most magnetic metals' net moments too large, a few by over half. A weak moment can be several times too large, and even a large one may not be real."], "caution": "Some of these results are doubtful; see the notes after them.", "structure": {"cell": {"a": 8.928}, "sites": [["Sc", "24g", 0, 0.1944, 0.2938], ["Co", "12e", 0.12, 0, 0.5], ["Ga", "2a", 0, 0, 0]], "relaxed_in": "r²SCAN", "starting_structure": "a calculated one from the Alexandria database"}, "values": {"magnetic_order": "ferrimagnetic", "kind_of_order_is_decided_in_this_method": true, "net_moment_μB_per_formula_unit": 0.89, "magnetisation_T": 0.029, "site_moments_μB": {"Sc": -0.13, "Co": 0.81}, "spin_polarisation_at_fermi_level_percent": -36, "list_of_orders": [{"order": "parallel spins on Co", "energy_meV_per_magnetic_atom": 0}, {"order": "spins opposed in 1/3 of the Co–Co pairs at 3.56 Å", "energy_meV_per_magnetic_atom": 14.1}, {"order": "spins opposed in all of the Co–Co pairs at 3.56 Å (0.4 μB on Co)", "energy_meV_per_magnetic_atom": 28}, {"order": "no moments", "energy_meV_per_magnetic_atom": 29}]}, "ground_state": {"method": "r²SCAN", "program": "dft", "energy_above_hull_meV_per_atom": 63}, "notes_on_the_results": {"notes": ["By their coarse meshes of k-points, the list's energies can be several meV off.", "The polarisation is averaged over about 0.1 eV, and is negative since it favours the minority spin.", "The sites' moments are largely cancelled by an opposed spin that is spread over the other atoms and between them.", "This is the lowest state found from seven collinear starts. The list's distances and energies, per Co, are from rougher runs with fewer k-points, on the structure relaxed from parallel spins. With the two compared states relaxed and with the full k-points, the best other state whose large spins aren't parallel lies 12.8 meV per Co higher.", "It isn't a half-metal: the minority spin has a gap of 0.11 eV, but the Fermi level lies 0.22 eV below it."]}}